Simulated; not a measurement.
{"formula": "Rb3Nb2AsSe11", "space_group": "Cc", "property": "relaxed structure and formation energy", "method": {"name": "r²SCAN+rVV10", "program": "dft", "known_error": "On compounds with a large volume per atom in our tests, it missed measured formation enthalpies by 0.06 eV per atom and volumes by 1.7% on average. Its competing phases and elements may have used any of our builds. Put on one zero, their energies agreed within 0.13 meV per atom in nine of ten, but about one magnetic run in fifty ended in another state."}, "notes": ["A learned potential took the relaxation's first steps, and DFT finished it. No distortion of lower symmetry was looked for, except any that an order of spins or orbitals brings, so the crystal may be unstable against one.", "The hull is built from a list of measured and predicted phases of these elements, in the same method. Most of those were relaxed by a learned potential and then loosely by DFT, which in a few left the potential's cell as it was.", "In our tests the cohesive energies of 22 transition metals missed by 0.4 eV per atom on average, and a compound carries its elements' errors in proportion.", "A label such as Rb1 counts that element's sites, in the structure's order.", "The formation energy is relative to bcc Rb, bcc Nb, grey As and trigonal Se.", "Our list of phases has no other structure of this formula, so none was compared.", "The gap in r²SCAN+rVV10 is typically 20 to 30% too narrow, by our tests."], "structure": {"cell": {"a": 15.099, "b": 13.216, "c": 10.045, "beta": 99.97}, "sites": [["Rb", "4a", 0, 0.0676, 0], ["Rb", "4a", 0.1114, 0.4211, 0.7562], ["Rb", "4a", 0.2482, 0.0783, 0.6703], ["Nb", "4a", 0.1993, 0.2283, 0.2735], ["Nb", "4a", 0.3822, 0.2957, 0.0871], ["As", "4a", 0.4641, 0.1577, 0.8219], ["Se", "4a", 0.0334, 0.168, 0.6738], ["Se", "4a", 0.0882, 0.3101, 0.0775], ["Se", "4a", 0.1176, 0.343, 0.4311], ["Se", "4a", 0.1298, 0.0792, 0.3315], ["Se", "4a", 0.2028, 0.2056, 0.0145], ["Se", "4a", 0.296, 0.4635, 0.0263], ["Se", "4a", 0.3052, 0.4059, 0.2493], ["Se", "4a", 0.3307, 0.2514, 0.4792], ["Se", "4a", 0.3679, 0.1613, 0.2927], ["Se", "4a", 0.3948, 0.3198, 0.8294], ["Se", "4a", 0.3943, 0.1, 0.0102]], "relaxed_in": "r²SCAN+rVV10", "before_relaxation": {"source": "a measured one from the Crystallography Open Database", "space_group": "Cc", "cell": {"a": 15.111, "b": 13.242, "c": 10.041, "beta": 99.77}, "sites": [["Rb", "4a", 0, 0.0679, 0], ["Rb", "4a", 0.1149, 0.4234, 0.7541], ["Rb", "4a", 0.2502, 0.0785, 0.6734], ["Nb", "4a", 0.2013, 0.2259, 0.2726], ["Nb", "4a", 0.3851, 0.2929, 0.0881], ["As", "4a", 0.4683, 0.157, 0.822], ["Se", "4a", 0.0344, 0.1689, 0.6731], ["Se", "4a", 0.0906, 0.3072, 0.0764], ["Se", "4a", 0.1208, 0.3407, 0.4305], ["Se", "4a", 0.131, 0.0796, 0.3308], ["Se", "4a", 0.2054, 0.2043, 0.0143], ["Se", "4a", 0.2986, 0.4602, 0.025], ["Se", "4a", 0.3064, 0.4039, 0.2467], ["Se", "4a", 0.3319, 0.2492, 0.4788], ["Se", "4a", 0.3697, 0.1599, 0.2932], ["Se", "4a", 0.3976, 0.3171, 0.8299], ["Se", "4a", 0.4001, 0.0993, 0.0108]]}}, "values": {"formation_energy_eV_per_atom": -0.872, "energy_above_hull_meV_per_atom": 0, "cohesive_energy_eV_per_atom": 3.74, "band_gap_eV": 1.43, "gap_is_direct": false, "least_direct_gap_eV": 1.5, "density_g_per_cm3": 4.66, "volume_Å3_per_atom": 29.03, "magnetic_order": "none", "dimensions_of_bonding": 3, "is_polar": true, "nearest_neighbours_Å": {"Nb–Se": 2.35, "Se–Se": 2.35, "As–Se": 2.39, "Rb–Se": 3.34}, "neighbours": {"Rb1": "11 Se at 3.41 to 4.18 Å and 2 Nb at 4.17 and 4.27 Å [1 more Se at 4.44 Å]", "Rb2": "10 Se at 3.44 to 3.97 Å and 1 As at 3.96 Å [1 more Se at 4.20 Å]", "Rb3": "10 Se at 3.34 to 4.08 Å and 1 As at 3.51 Å [2 more Se at 4.50 to 4.61 Å]", "Nb1": "7 Se at 2.35 to 2.87 Å [distorted NbSe₇ pentagonal bipyramid]", "Nb2": "7 Se at 2.35 to 2.93 Å [distorted NbSe₇ pentagonal bipyramid]", "As": "3 Se (2 at 2.39 and 1 at 2.44 Å) and 2 Rb at 3.51 and 3.96 Å", "Se1 and Se4": "1 Nb at 2.35 Å and 4 Rb at 3.34 to 3.65 Å", "Se2": "1 Se at 2.38 Å, 1 Nb at 2.59 Å (Se–Se–Nb 64°) and 3 Rb (1 at 3.51, 1 at 3.62 and 1 at 3.97 Å)", "Se3": "1 As at 2.39 Å, 1 Nb at 2.65 Å (As–Se–Nb 104°) and 2 Rb at 3.44 and 3.57 Å", "Se5": "1 Se at 2.38 Å, 2 Nb at 2.63 and 2.93 Å and 4 Rb at 3.55 to 4.08 Å", "Se6 and Se8": "1 Se at 2.35 to 2.37 Å, 1 Nb at 2.59 to 2.62 Å (Se–Se–Nb 63 to 64°) and 2 Rb at 3.36 to 3.58 Å", "Se7 and Se9": "1 Se at 2.35 to 2.37 Å, 2 Nb at 2.60 to 2.87 Å and 2 Rb at 3.54 to 3.91 Å", "Se10 and Se11": "1 As at 2.39 to 2.44 Å, 1 Nb at 2.65 to 2.71 Å (As–Se–Nb 89 to 92°) and 3 Rb at 3.74 to 4.18 Å"}, "shortest_distances_of_other_pairs_Å": {"Nb–Nb": 3.7}, "lowest_mixture_of_other_formulas": [{"formula": "Rb3Nb2Se11", "space_group": "P2_1/c", "share_of_atoms": 0.575, "formation_energy_eV_per_atom": -0.899, "structure_is_by_analogy": true}, {"formula": "RbAs3Se5", "space_group": "P2_1/c", "share_of_atoms": 0.176, "formation_energy_eV_per_atom": -0.405, "structure_is_by_analogy": true}, {"formula": "Rb3NbSe4", "space_group": "Pnma", "share_of_atoms": 0.131, "formation_energy_eV_per_atom": -1.34, "structure_is_by_analogy": true}, {"formula": "NbSe3", "space_group": "P2_1/m", "share_of_atoms": 0.118, "formation_energy_eV_per_atom": -0.801, "structure_is_from": "the Materials Project"}], "energy_above_that_mixture_meV_per_atom": -14}, "measured": ["Measured at an unlisted temperature: a = 15.111 Å, b = 13.242 Å, c = 10.041 Å and β = 99.77° (Do and Kanatzidis, Journal of Alloys and Compounds 381, 41, 2004; COD 1536471). The relaxed volume is 0.3% smaller. In the measured cell, the relaxed fractional coordinates put every atom within 0.06 Å of its measured place.", "Measured: volume 29.12 Å³/atom (diffraction)."], "notes_on_the_results": {"notes": ["Through its 7 Se, Nb1 shares a face with 1 Nb, and a corner with 1 As. Through its 7 Se, Nb2 shares a face with 1 Nb, and an edge with 1 As. Through its 3 Se, As shares an edge with 1 Nb, and a corner with 1 Nb. That count leaves out Rb.", "The relaxed crystal is itself among the listed phases, one from the Materials Project, and the Materials Project or the COD lists a sample in its space group.", "No moments survive from a start with parallel spins.", "The band gap is indirect, from Γ to a point near k = (0.88, 0.06, −0.54). The least direct gap lies at a point near k = (0.67, 0, 0.42). Here k is in the reciprocal axes of the conventional cell."]}, "run_times": {"relaxation_and_ground_state": ["The learned potential PET-MAD, first guess at the structure, which DFT may not use (34 atoms): 11 s on 4 vCPUs (AMD EPYC).", "r²SCAN+rVV10 single point, 2 runs (34 atoms): 26 s (12 k-points, spin-polarised) and 39 s (45 k-points) on 16 vCPUs (AMD EPYC).", "r²SCAN+rVV10 relaxation (34 atoms, 12 k-points, 9 steps): 38 s on 16 vCPUs (AMD EPYC).", "r²SCAN+rVV10 single point with band energies, 3 runs (34 atoms, 12 k-points): from 51 s (bands at 47 k-points) to 64 s (bands at 56 k-points) on 16 vCPUs (AMD EPYC), summing to 2.9 min.", "Together these used 74 vCPU-minutes."]}}